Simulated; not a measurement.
{"formula": "CaNi4In", "space_group": "F-43m", "property": "plasma frequency and Fermi velocity", "method": {"name": "r²SCAN", "program": "The DFT code and BoltzTraP2 26.3.1", "known_error": "In our tests on 28 metals, its plasma frequencies missed the measured ones by 13% in the median and were mostly too high, most of all in the magnets Fe and FeSn, at 1.7 and 2.6 times the measured."}, "notes": ["BoltzTraP2 interpolated the bands from 84 irreducible k-points. The sums over the Fermi surface are at 300 K, without spin–orbit coupling. The plasma frequency is Drude's, unscreened. All electrons are taken to have one mean free path λ, which isn't calculated. Correlations that make electrons heavier are left out.", "These are the figures of the magnetic order that is given, and can change much with that order."], "caution": "The crystal's structure or ground state is in some doubt; see the notes after the results.", "structure": {"cell": {"a": 6.978}, "sites": [["Ca", "4a", 0, 0, 0], ["Ni", "16e", 0.6239, 0.6239, 0.6239], ["In", "4c", 0.25, 0.25, 0.25]], "relaxed_in": "r²SCAN", "starting_structure": "a calculated one from the Open Quantum Materials Database"}, "values": {"plasma_frequency_eV": 3.44, "rms_fermi_velocity_1e5_m_per_s": 3.26, "resistivity_times_mean_free_path_1e-16_ohm_m2": 14.6, "spin_polarisation_of_current_percent": -21}, "ground_state": {"method": "r²SCAN", "program": "dft", "energy_above_hull_meV_per_atom": 22, "magnetic_order": "ferromagnetic", "kind_of_order_is_decided_in_this_method": false}, "notes_on_the_results": {"notes": ["The mean plasma frequency is 2.16 eV for the majority spin and 2.67 eV for the minority spin, which add in squares. In these sums the two spins have 0.27 and 0.34 states per eV and atom, with root-mean-square velocities of 3.09 and 3.39 × 10⁵ m/s. With one relaxation time, the current's spin polarisation is 21%, in favour of the minority spin.", "The remaining notes are on the crystal's structure and ground state.", "The magnetic order is undecided, since the lowest states are too close to rank with confidence. DFT often gives a metal weak moments that the real one lacks, so this one's may not be real."]}, "run_times": {"this_property": ["r²SCAN single point with band energies, 2 runs (6 atoms, 1,024 k-points, spin-polarised): 19 s (bands at 45 k-points) and 30 s (bands at 84 k-points) on 4 vCPUs (AMD EPYC).", "r²SCAN single point with band energies (6 atoms, 1,024 k-points, bands at 320 k-points, spin-polarised): 16 s on 16 vCPUs (AMD EPYC).", "BoltzTraP2, band interpolation and Boltzmann transport, 2 runs (6 atoms, 13 bands): 7 s (45 irreducible k-points) and 10 s (84 irreducible k-points) on 4 vCPUs (AMD EPYC).", "Together these used 8.7 vCPU-minutes."]}}